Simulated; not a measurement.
{"formula": "CdTe", "space_group": "F-43m", "property": "the electronic and static permittivities, Born charges and optical vibrations at Γ", "method": {"name": "the dielectric response, starting from the crystal as relaxed in r²SCAN", "program": "our DFT code", "run_in": "r²SCAN", "as_run": ["Our DFT code calculated the response to a field and the vibrations at Γ by perturbation theory in r²SCAN, for the relaxed crystal. The k-mesh may be coarse for the vibrations. It wasn't refined further, since a small error in their forces would change the static permittivity by under 4%."], "by_quantity": ["birefringence: r²SCAN, of the electrons alone, at long wavelengths; in size", "refractive index: r²SCAN, of the electrons alone, at long wavelengths"], "in_general": "Perturbation theory gives the electronic permittivity and, except in most magnets, the Born charges. Where it can't take the ground state's functional, another stands in. Harmonic vibrations give the ions' part. Against measurements, r²SCAN's electronic permittivity was typically 5% off (HSE06's 2%), at worst 31% high or 66% low, and the top frequency 3%. Across 120 crystals, r²SCAN's static permittivity was typically 4% off below 20, and 21% above. Our DFT code gives the electrons' response and force constants. A repeat uses VASP. Our own scripts take slopes where runs give only forces or Berry phases, impose symmetry and sum rules, find the modes, and apply Gonze and Lee's formulas.", "caveats": ["In our tests r²SCAN's ε∞ was 7% above measurement in GaAs, but 29% in Cu₂O, whose band edge has d states."]}, "notes": ["Our DFT code calculated the response to a field and the vibrations at Γ by perturbation theory in r²SCAN, for the relaxed crystal. The k-mesh may be coarse for the vibrations. It wasn't refined further, since a small error in their forces would change the static permittivity by under 4%."], "caution": "Some of these results are doubtful; see the notes after them.", "structure": {"cell": {"a": 6.558}, "sites": [["Cd", "4a", 0, 0, 0], ["Te", "4c", 0.25, 0.25, 0.25]], "relaxed_in": "r²SCAN", "starting_structure": "a measured one from the Crystallography Open Database"}, "values": {"electronic_permittivity": 7.53, "static_permittivity": 10.7, "refractive_index": 2.743, "birefringence": 0, "lowest_optical_vibration_at_Γ_in_cm⁻¹": 136, "highest_vibration_at_Γ_without_the_longitudinal_shift_in_cm⁻¹": 136, "highest_vibration_at_Γ_with_the_longitudinal_shift_in_cm⁻¹": 162}, "notes_on_the_results": {"notes": ["Electronic permittivity ε∞, with the ions held: 7.53. Well below the gap and above the vibrations, the mean gives a refractive index of 2.743. In r²SCAN, whose gaps are usually too narrow, the least direct gap is only 1.16 eV, so the index and the figures that follow from it may be too large. In our tests r²SCAN's ε∞ was 7% above measurement in GaAs, but 29% in Cu₂O, whose band edge has d states.", "Born charges in e, as means over directions: Cd +2.25, Te −2.25.", "Static permittivity, with the ions free and the cell held: 10.7. The ions' part comes from the vibration at 136 cm⁻¹, whose kinetic energy is 53% Cd and 47% Te.", "Optical vibrations at Γ, without the longitudinal shift, in cm⁻¹: 136* (×3). Those marked * are infrared-active. With the field that a long polar wave brings, the highest frequency in any direction is 162 cm⁻¹."], "on_the_method": {"caveats": ["In r²SCAN, whose gaps are usually too narrow, the least direct gap is only 1.16 eV, so the index and the figures that follow from it may be too large."]}}, "run_times": {"this_calculation": ["Our DFT code, r²SCAN DFPT Γ-point phonons, permittivity and Born charges with their ground state (2 atoms, 7×7×7 k-mesh, 10×10×10 non-uniform k-mesh for the field's response in a reduced basis): 73 s on 4 vCPUs (Intel Xeon)."]}}